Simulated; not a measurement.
{"formula": "RhIrGa4", "space_group": "I4_1/amd", "property": "relaxed structure and formation energy", "method": {"name": "r²SCAN", "program": "dft", "known_error": "On alloys and other crystals with few anions or none in our tests, it missed measured formation enthalpies by 0.05 eV per atom and volumes by 1.5% on average. Its competing phases and elements may have used any of our builds. Put on one zero, their energies agreed within 0.13 meV per atom in nine of ten, but about one magnetic run in fifty ended in another state."}, "notes": ["A learned potential took the relaxation's first steps, and DFT finished it. No distortion of lower symmetry was looked for, except any that an order of spins or orbitals brings, so the crystal may be unstable against one.", "The values with spin–orbit coupling rest on a further run, with no atom moved. All the others leave it out.", "The hull is built from a list of measured and predicted phases of these elements, in the same method. Most of those were relaxed by a learned potential and then loosely by DFT, which in a few left the potential's cell as it was.", "In our tests the cohesive energies of 22 transition metals missed by 0.4 eV per atom on average, and a compound carries its elements' errors in proportion.", "The states at the Fermi level are averaged over about 0.1 eV.", "The formation energy is relative to fcc Rh, fcc Ir and α-Ga.", "Our list of phases has no other structure of this formula, so none was compared."], "structure": {"origin_choice": 2, "cell": {"a": 5.86, "c": 11.723}, "sites": [["Rh", "4a", 0, 0.75, 0.125], ["Ir", "4b", 0, 0.25, 0.375], ["Ga", "16f", 0.2489, 0, 0]], "relaxed_in": "r²SCAN", "before_relaxation": {"source": "a calculated one from the Alexandria database", "space_group": "I4_1/amd", "origin_choice": 2, "cell": {"a": 5.946, "c": 11.774}, "sites": [["Rh", "4a", 0, 0.75, 0.125], ["Ir", "4b", 0, 0.25, 0.375], ["Ga", "16f", 0.2491, 0, 0]]}}, "values": {"formation_energy_eV_per_atom": -0.455, "energy_above_hull_meV_per_atom": 92, "cohesive_energy_eV_per_atom": 4.44, "band_gap_eV": 0.0, "states_at_fermi_level_per_eV_per_atom": 0.46, "unenhanced_sommerfeld_coefficient_mJ_per_K2_per_mol_of_atoms": 1.09, "density_g_per_cm3": 9.47, "volume_Å3_per_atom": 16.77, "magnetic_order": "none", "formation_energy_with_spin_orbit_eV_per_atom": -0.448, "band_gap_with_spin_orbit_eV": 0.0, "states_at_fermi_level_with_spin_orbit_per_eV_per_atom": 0.45, "dimensions_of_bonding": 3, "is_polar": false, "nearest_neighbours_Å": {"Rh–Ga": 2.53, "Ir–Ga": 2.54}, "neighbours": {"Rh": "8 Ga at 2.53 Å [cube]", "Ir": "8 Ga at 2.54 Å [cube]", "Ga": "2 Rh at 2.53 Å, 2 Ir at 2.54 Å and 6 Ga (1 at 2.92, 4 at 2.93 and 1 at 2.94 Å)"}, "lowest_mixture_of_other_formulas": [{"formula": "Ir4Ga9", "space_group": "I4_1/acd", "share_of_atoms": 0.542, "formation_energy_eV_per_atom": -0.486, "structure_is_by_analogy": true}, {"formula": "Rh3Ga5", "space_group": "P-1", "share_of_atoms": 0.333, "formation_energy_eV_per_atom": -0.633, "structure_is_from": "the Materials Project"}, {"formula": "RhGa2", "space_group": "Pnma", "share_of_atoms": 0.125, "formation_energy_eV_per_atom": -0.578, "structure_is_from": "OQMD"}], "energy_above_that_mixture_meV_per_atom": 92}, "notes_on_the_results": {"notes": ["No lower state came from starting with parallel or opposed spins."]}, "run_times": {"relaxation_and_ground_state": ["The learned potential PET-MAD, first guess at the structure, which DFT may not use (12 atoms): 20 s on 4 vCPUs (AMD EPYC).", "r²SCAN single point, 8 runs (12 atoms): from 9 s (144 k-points, light settings) to 23 s (144 k-points, spin-polarised, light settings) on 4 vCPUs (Intel Xeon), summing to 2.1 min.", "r²SCAN single point, 4 runs (24 atoms, spin-polarised, light settings): from 12 s (72 k-points) to 35 s (108 k-points) on 16 vCPUs, summing to 1.9 min.", "r²SCAN relaxation, 2 runs (12 atoms): 9 s (200 k-points, 7 steps) and 11 s (432 k-points, 4 steps) on 16 vCPUs (Intel Xeon).", "r²SCAN single point with band energies (12 atoms, 245 k-points, bands at 105 k-points): 18 s on 16 vCPUs (Intel Xeon).", "r²SCAN single point with density of states (12 atoms, 5×5×5 k-mesh, 10×10×10 k-mesh for the density of states): 5 s on 16 vCPUs (AMD EPYC).", "r²SCAN+SOC single point with density of states (12 atoms, 5×5×5 k-mesh, 10×10×10 k-mesh for the density of states): 34 s on 16 vCPUs (Intel Xeon).", "Together these used 60 vCPU-minutes."]}}